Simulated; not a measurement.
{"formula": "La4PdPt2", "space_group": "C2/m", "property": "orbital make-up of the electronic states", "method": {"name": "r²SCAN, with Löwdin's projections of the states", "program": "our DFT code", "known_error": "In our tests on 61 crystals, our DFT code and VASP agreed within 0.05 eV on a centre and 1 point on a share nine times in ten, but another choice of orbitals often changes a share by 10 to 60% of itself, and typically moves a centre by 0.1 eV, or by 0.3 for an early metal's d and 0.7 for a metal's p."}, "notes": ["Our DFT code projects the states on free atoms' orbitals, made orthogonal by Löwdin's method, and our own script averages over energy, so counts and shares are approximate.", "A shell's centre is the mean energy of the middle 80% of its filled states, over all its element's atoms, and its marks are the means around their 10% and 90% points. Its count includes its share of the bonds, so a formally empty shell has one too.", "Energies are from the Fermi level, and states are counted down to −12 eV, or −17 for La 5d. A shell may have gaps between its marks, so its centre is a mean and needn't be a level. Weight in a distant band can pull a mark far out, and the centre too.", "Densities of states are of both spins, and are converged to about 5%, except beside narrow peaks and in dips. Those at the Fermi level are averaged over about 0.1 eV, so beside a steep edge they take in its tail.", "The rest of the states lies in shells that aren't named, such as most elements' outer s, or in no orbital, as between the atoms. Most metals' empty p shells aren't projected on, so their neighbours' counts and shares take in part of that weight.", "The d shell of La is wide enough to take in part of the neighbours' states, so its weight in the filled states and at the Fermi level can be too high.", "The f shell of La is empty in the free atom, so its count is mixed in from other states, and its weight in the filled states and at the Fermi level depends much on the projection.", "These states are calculated without spin–orbit coupling, which would split Pt 5d."], "structure": {"cell": {"a": 14.749, "b": 4.387, "c": 7.407, "beta": 118.56}, "sites": [["La", "4i", 0.1453, 0, 0.7856], ["La", "4i", 0.3875, 0, 0.6931], ["Pd", "2a", 0, 0, 0], ["Pt", "4i", 0.2268, 0, 0.236]], "relaxed_in": "r²SCAN", "starting_structure": "a calculated one from the Alexandria database"}, "values": {"filled_shells": {"La 5d": {"electrons_per_atom": 2.0, "centre_eV": -2.2, "lower_mark_eV": -4.3, "upper_mark_eV": -0.3}, "La 4f": {"electrons_per_atom": 0.2, "centre_eV": -2.52, "lower_mark_eV": -4.1, "upper_mark_eV": -0.2}, "Pd 4d": {"electrons_per_atom": 9.2, "centre_eV": -3.39, "lower_mark_eV": -4.4, "upper_mark_eV": -2.7}, "Pt 5d": {"electrons_per_atom": 8.8, "centre_eV": -3.83, "lower_mark_eV": -4.3, "upper_mark_eV": -3.1}}, "states_at_the_fermi_level_per_eV_per_atom": 0.62, "mean_states_per_eV_per_atom_in_ranges_from_the_fermi_level": {"−1.5 to 0 eV": 0.56, "−0.3 to 0 eV": 0.7, "0 to 0.3 eV": 0.66, "0 to 1.5 eV": 1.29}, "shares_at_the_fermi_level_percent": {"La 5d": 66, "La 4f": 7, "Pt 5d": 3, "Pd 4d": 2, "the rest": 23}, "states_at_the_fermi_level_per_eV_per_atom_of_its_element": {"La 5d": 0.72, "La 4f": 0.077, "Pd 4d": 0.079, "Pt 5d": 0.055}}, "ground_state": {"method": "r²SCAN", "program": "our DFT code", "energy_above_hull_meV_per_atom": 59, "magnetic_order": "none"}, "notes_on_the_results": {"notes": ["Within 1.5 eV of the Fermi level the density of states, per eV and atom and averaged over about 0.1 eV, is highest (1.66) at +1.00 eV. Within 1.5 eV of the Fermi level it is lowest (0.30) at −0.90 eV."]}, "run_times": {"this_property": ["Our DFT code, r²SCAN single point with density of states (7 atoms, 486 k-points, 2,560-point k-mesh for the density of states): 63 s on 16 vCPUs (AMD EPYC)."]}}